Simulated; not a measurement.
{"formula": "Li3Zn2PtO6", "space_group": "C2/m", "property": "magnetocrystalline anisotropy and orbital moments", "method": {"name": "r²SCAN with spin–orbit coupling, by second variation with a local stand-in for r²SCAN's exchange–correlation kernel in the spins' response", "program": "dft", "known_error": "On 20 ferromagnetic metals in our tests, given their measured structures and orders, it had the measured easy direction for 15 and the anisotropy constant within a factor of two for 10, but another order can reverse its sign."}, "notes": ["These values belong to the calculated collinear order, which may well not be the real one, and another order would have others.", "The finest k-mesh has 2,688 points, with 72 empty bands and a smearing of 0.1 eV.", "An element's sites are numbered as they come in the structure.", "The remaining notes are on the crystal's structure and ground state.", "Without a U, r²SCAN can turn an insulating oxide or halide with moments into a metal.", "r²SCAN can give a metal moments that are too large, or that the real one lacks, and can choose the wrong order."], "values": {"anisotropy_constant_MJ_per_m3": null}, "structure": {"cell": {"a": 5.222, "b": 9.022, "c": 5.082, "beta": 110.36}, "sites": [["Li", "2a", 0, 0, 0], ["Li", "4g", 0, 0.3349, 0], ["Zn", "4h", 0, 0.1672, 0.5], ["Pt", "2d", 0, 0.5, 0.5], ["O", "4i", 0.2603, 0, 0.7315], ["O", "8j", 0.2372, 0.341, 0.736]], "relaxed_in": "r²SCAN", "starting_structure": "a calculated one from the Alexandria database"}, "ground_state": {"method": "r²SCAN", "program": "dft", "energy_above_hull_meV_per_atom": 19, "magnetic_order": "ferromagnetic"}, "notes_on_the_results": {"notes": ["None of the figures below is given as a value, since it is an oxide or a halide that comes out as a metal, which is often false and then spoils the anisotropy.", "Spin–orbit coupling is added to the collinear state by second variation. In r²SCAN the spin moments within atomic spheres are Pt 0.25, O1 0.10, O2 0.09 μB. The net spin moment gives μ₀M = 0.10 T.", "The easiest direction comes out as b. Spins along [1 0 0.28] cost 0.69 meV per magnetic atom more, and along [0.08 0 1], the hardest, 4.49. The barrier between the first two is K = 0.99 MJ/m³, to within about 1.13 from the k-points and their smearing.", "Orbital moments within atomic spheres, in second variation, with the spins along b and then along [1 0 0.28], and positive where parallel to the atom's spin: Zn −0.002 and −0.002; Pt 0.144 and 0.152; O1 0.005 and 0.012; O2 0.012 and 0.009 μB.", "The remaining notes are on the crystal's structure and ground state.", "The ground state's Fermi level lies about 0.4 eV below a gap of about 2.5 eV, with 1 hole between them for every 12 atoms.", "Spin–orbit coupling takes the ground state's density of states at the Fermi level from 0.41 to 0.54 per eV per atom.", "Spin–orbit coupling takes the ground state's largest spin moment from 0.25 to 0.17 μB."]}, "run_times": {"this_property": ["r²SCAN single point with force-theorem magnetic anisotropy, 2 runs (12 atoms, 336 k-points, spin-polarised): 45 s and 3.0 min (2,688-point k-mesh for the non-self-consistent bands) on 16 vCPUs (Intel Xeon).", "pymatgen, Ewald sums of magnetic dipoles: 1 s on 4 vCPUs (Intel Xeon).", "Together these used 59 vCPU-minutes."]}}